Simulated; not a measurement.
{"series": "Guests put into the same voids of amorphous Ti₄₂Si₈N₅₀, in which only the guest changes", "guest": "Ti", "host": "amorphous Ti₄₂Si₈N₅₀", "what": "One extra Ti atom, put in turn into each cell's roomiest void and the roomiest that lies 4.5 Å or more from that, and the lowest way that was found out of the place in which it comes to rest. That can be the site of a host atom, which it has pushed away. These are single hops, often uphill or with neighbours moving too, and not a path across the film.", "method": "Plane-wave PAW DFT in our DFT code, in neutral cells at the host's own lattice, with a Gaussian smearing of 0.1 eV and no vibrational terms. r²SCAN relaxed the atoms to about 0.025 eV/Å, and ran climbing-image elastic bands to 0.06, at the one k-point (¼, ¼, ¼) and without the program's default test that a top has only one unstable direction. Its energies are single points with a search for lower electronic states, on a shifted 2×2×2 mesh, with a smooth cutoff centred on 510 eV, and are extrapolated to no smearing. PBEsol and RPBE have the same structures, scaled to the host's volume in that functional, with no relaxation or search of their own, so a very low barrier can come out negative. They start from r²SCAN's state, or for a foreign guest from V to Ni afresh, with a moment on it.", "search": "The learned potential PET-MAD-S 1.6 let the guest fall, up to six times, to any lower state that it found within 2 Å or behind a barrier under 0.3 eV. It then pulled it in up to 16 directions until it rested in a well 2 Å or more away, and relaxed up to six of those paths. r²SCAN ran up to four of the lowest. From r²SCAN's start, another learned potential then made bands to up to 32 points around the guest, and r²SCAN ran up to three of the lowest. Where r²SCAN met a lower start, both searches proposed again from there, for up to six rounds in all. r²SCAN's lowest band from the last start that moves the guest 1.8 Å or more is given, with any that ends in a well preferred.", "definitions": "The solution energy is the cell's with the guest, less the host's and that of an atom of the guest's element. Where the host relaxed to a lower state once the guest was taken out, that state is the reference (host_settled_by_eV). The barrier is the path's top over its start, and the top over the element is the sum of those two. Any settling of the glass along the path counts in its top and end. An element's reference is its crystal, relaxed in each functional: hexagonal close-packed Ti. A rate is (kT/h) exp(−barrier/kT), with that prefactor assumed, for a guest that is already at the start. It ignores the hop back, and so is no rate of diffusion. Neighbours lie within 0.45 Å of the sum of the two covalent radii. Charges and volumes are Bader's, and are null where the program warned of unstable basins at or beside the guest, and for Be, whose charges proved erratic. Moments are Hirshfeld's, and in a host that is otherwise no magnet a small one on the cell alone may be an artefact. atoms_near lists those within 3.6 Å of the guest, by their x, y and z from it in Å. band is at the one k-point, and gives each image's distance of the guest from its start in Å, and its energy in eV. Of the other bands, an unfinished one was usually stopped as too high, so its top is no saddle, and one to no well ends under 0.05 eV below its top. band's_warnings are the program's own codes. estimated_change_at_a_relaxed_volume_eV comes from the pressures and the bulk modulus, and isn't included in any value.", "lab_check": "This missed its check. It rests on three loose measurements of Cu's activation energy, with a mark of 25% on average. The last probably includes the energy of solution, and our mean top over the element is 58% under it. We found no value that we could use for amorphous Ta–N, Ta–Si–N, Ti–Si–N, W–N or a carbide. In 32 scored cases in metallic glasses the same barrier was on average 53% off, and too low in all. So these single hops' barriers and rates shouldn't be taken for those of long-range diffusion. No solution energy was checked.", "known_errors": "Sites differ, so in nitrides and carbides a case's mean solution energy has a standard error of about 0.24 eV (34% of its typical size), and its mean barrier one of 0.23 eV (18%). In other hosts those are 0.16 eV (26%) and 0.18 eV (16%). A missed path leaves a barrier too high, and a missed site leaves a solution energy too high and usually its barrier too low. A settling of the glass that no run exposed counts as binding, and leaves a solution energy too low. The later rounds of the search lowered the first round's top by over 0.1 eV in 161 of 791 voids. In 5% of hops the motion across the top is chiefly the host's, so the barrier of the guest's own step may differ. In 15 cases, a search twice as hard from another seed moved 90 solution energies by a mean of 0.24 eV (31% of their mean size): 22 down and 14 up by over 0.1 eV, and at worst by 2.0. It moved 88 barriers by a mean of 0.29 eV (22% of their mean size): 22 down and 24 up by over 0.1 eV, and at worst by 2.5. It moved those 15 cases' mean barriers by a mean of 0.16 eV (12% of their mean size). Going from the one k-point to the mesh moved 1309 barriers of voids and vacancies by a mean of 0.05 eV (5% of their mean size), and a 3×3×3 mesh then moved 16 voids' barriers by a mean of 0.02 eV (1% of their mean size). VASP's r²SCAN, on the same structures, differed from 23 barriers by a mean of 0.005 eV (0.5% of their mean size). The test of a top's order left 13 voids' barriers unchanged, 12 of them in metallic glasses. Three more, in trial cells of nitrides, gave no comparison, as the repeat found a lower start. No larger cell was tried.", "the_host": {"cells": "3 periodic cells with no surface, chosen from four or five for a low energy and no strong Bragg peak, though so small a cell can be partly ordered or demixed. Learned potentials quenched them from the melt (NEP89, under 1 GPa, at about 100 and 400 K/ps; PET-MAD-S 1.6 at about 200 K/ps), with springs to keep hot anions from pairing. The learned PET-MAD-S 1.6 annealed each briefly and kept whichever of 560 or more local disturbances, swaps of unlike atoms among them, lowered it, and r²SCAN relaxed it to about zero stress. Such a glass can still settle further, and a deposited film can be more porous, less pure or crystalline.", "atoms_in_a_cell": {"N": 60, "Si": 10, "Ti": 50}, "in_r²SCAN_without_spin": {"density_g_cm3": 4.37, "one_cell's_rough_bulk_modulus_GPa": 180, "states_at_the_Fermi_level_per_eV_and_atom": 0.34, "mean_Bader_charges_e": {"N": -1.82, "Si": 1.97, "Ti": 1.79}}}, "over_the_voids": {"solution_energy_eV": {"count": 6, "mean": {"PBEsol": -2.05, "RPBE": -1.26}, "r²SCAN's_range": [-2.76], "r²SCAN's_standard_error": 0.27, "methods'_agreement_beyond_0.05_eV": {"on_each_member's_sign": {"agree": 6, "disagree": 0}, "on_each_pair's_order": {"agree": 11, "disagree": 0, "too_close_to_tell": 4}}}, "barrier_eV": {"count": 6, "mean": {"r²SCAN": 1.45, "PBEsol": 1.52, "RPBE": 1.4}, "r²SCAN's_range": [0.89], "r²SCAN's_standard_error": 0.14, "methods'_agreement_beyond_0.05_eV": {"on_each_member's_sign": {"agree": 6, "disagree": 0}, "on_each_pair's_order": {"agree": 11, "disagree": 2, "too_close_to_tell": 2}}}, "top_over_the_element_eV": {"count": 6, "mean": {"r²SCAN": -0.09, "PBEsol": -0.53, "RPBE": 0.14}, "r²SCAN's_standard_error": 0.31, "methods'_agreement_beyond_0.05_eV": {"on_each_member's_sign": {"agree": 3, "disagree": 3}, "on_each_pair's_order": {"agree": 12, "disagree": 2, "too_close_to_tell": 1}}}}, "voids": [{"cell": 1, "solution_energy_eV": {"r²SCAN": -1.07, "PBEsol": -1.56, "RPBE": -0.83}, "barrier_eV": {"PBEsol": 1.72, "RPBE": 1.58}, "top_over_the_element_eV": {"r²SCAN": 0.44, "PBEsol": 0.15, "RPBE": 0.74}, "end_over_start_eV": {"r²SCAN": 1.43, "PBEsol": 1.58, "RPBE": 1.46}, "log10_of_the_hop's_rate_per_s": {"100 °C": {"r²SCAN": -7.5, "PBEsol": -10.3, "RPBE": -8.4, "spread": 2.8}, "400 °C": {"r²SCAN": 1.8, "PBEsol": 0.3, "RPBE": 1.3, "spread": 1.5}}, "in_r²SCAN": {"start's_distance_from_the_void_Å": 1.5, "at_the_start": {"neighbours": {"N": {"count": 5, "shortest_Å": 1.99, "mean_Å": 2.14}, "Si": {"count": 1, "shortest_Å": 2.74, "mean_Å": 2.74}, "Ti": {"count": 6, "shortest_Å": 2.68, "mean_Å": 2.89}}, "charge_e": 1.66, "volume_Å³": 9.9, "moment_μB": 0.0}, "host_atoms_displaced_over_1_Å_at_the_start": {}, "rise_in_the_cell's_pressure_on_insertion_GPa": 0.62, "estimated_change_at_a_relaxed_volume_eV": {"solution_energy": -0.01, "barrier": 0.01}, "at_the_top": {"neighbours": {"N": {"count": 6, "shortest_Å": 2.02, "mean_Å": 2.24}, "Si": {"count": 3, "shortest_Å": 2.77, "mean_Å": 2.92}, "Ti": {"count": 5, "shortest_Å": 2.54, "mean_Å": 2.89}}, "charge_e": 1.73, "volume_Å³": 9.0, "moment_μB": 0.1, "cell's_moment_μB": 0.2}, "moving_most_across_the_top": "the guest", "at_the_end": {"neighbours": {"N": {"count": 5, "shortest_Å": 2.0, "mean_Å": 2.15}, "Si": {"count": 2, "shortest_Å": 2.92, "mean_Å": 2.97}, "Ti": {"count": 6, "shortest_Å": 2.51, "mean_Å": 2.94}}, "charge_e": 1.65, "volume_Å³": 9.4, "moment_μB": 0.0}, "jump_Å": 2.21, "neighbours_left_behind": 7, "other_atoms_that_moved_over_1_Å": [], "band": [[0.0, 0.0], [0.5, 0.6], [1.1, 0.72], [1.5, 1.01], [2.0, 1.64], [2.2, 1.52], [2.2, 1.59]], "band's_warnings": ["neb_end_point"], "other_bands'_tops_eV": ["2.12", "2.77", "2.13 (unfinished)", "2.72 (unfinished)", "2.75 (unfinished)"], "moved_with_spin": false, "rise_in_the_cell's_pressure_from_start_to_top_GPa": -0.32}}, {"cell": 1, "solution_energy_eV": {"r²SCAN": -1.57, "PBEsol": -1.91, "RPBE": -1.23}, "barrier_eV": {"r²SCAN": 1.78, "RPBE": 1.86}, "top_over_the_element_eV": {"r²SCAN": 0.21, "PBEsol": -0.36, "RPBE": 0.63}, "end_over_start_eV": {"r²SCAN": 0.67, "PBEsol": 0.4, "RPBE": 0.83}, "log10_of_the_hop's_rate_per_s": {"100 °C": {"r²SCAN": -11.2, "PBEsol": -8.1, "RPBE": -12.2, "spread": 4.1}, "400 °C": {"r²SCAN": -0.2, "PBEsol": 1.5, "RPBE": -0.7, "spread": 2.2}}, "in_r²SCAN": {"start's_distance_from_the_void_Å": 0.6, "at_the_start": {"neighbours": {"N": {"count": 5, "shortest_Å": 1.99, "mean_Å": 2.11}, "Si": {"count": 1, "shortest_Å": 2.88, "mean_Å": 2.88}, "Ti": {"count": 9, "shortest_Å": 2.85, "mean_Å": 3.15}}, "charge_e": 1.77, "volume_Å³": 9.3, "moment_μB": 0.1, "cell's_moment_μB": 0.5, "atoms_near": "N 1.18 0.80 -1.39; N -1.75 -0.15 -1.09; N 0.18 -2.12 -0.19; N 0.99 0.49 1.87; N -0.52 2.07 0.52; Ti -1.39 -2.00 -1.48; Ti -1.26 1.07 2.33; Ti -2.18 1.79 -0.54; Si 2.66 -0.02 -1.10; Ti -0.43 0.50 -2.86; Ti 0.53 2.93 -1.08; Ti 1.08 2.61 1.59; N 2.65 -1.74 -1.06; Ti -3.30 -0.74 0.51; Si 2.76 0.67 1.91; Ti 1.98 -2.72 0.70; N -3.02 1.07 1.25; Ti -0.84 -3.24 1.20; N -0.06 -1.53 -3.21; N 3.52 0.24 0.44; N -1.14 2.52 -2.27"}, "host_atoms_displaced_over_1_Å_at_the_start": {}, "rise_in_the_cell's_pressure_on_insertion_GPa": 0.17, "estimated_change_at_a_relaxed_volume_eV": {"solution_energy": 0.0, "barrier": -0.01}, "at_the_top": {"neighbours": {"N": {"count": 4, "shortest_Å": 2.04, "mean_Å": 2.21}, "Ti": {"count": 7, "shortest_Å": 2.64, "mean_Å": 3.05}}, "charge_e": 1.47, "volume_Å³": 11.3, "moment_μB": 0.3, "cell's_moment_μB": 1.4, "moment's_size_in_each_method_μB": {"r²SCAN": 0.3, "PBEsol": 0.0, "RPBE": 0.0}}, "moving_most_across_the_top": "the guest", "at_the_end": {"neighbours": {"N": {"count": 4, "shortest_Å": 2.07, "mean_Å": 2.08}, "Si": {"count": 2, "shortest_Å": 2.58, "mean_Å": 2.86}, "Ti": {"count": 7, "shortest_Å": 2.69, "mean_Å": 2.92}}, "charge_e": 1.49, "volume_Å³": 10.8, "moment_μB": 0.1, "cell's_moment_μB": 0.8}, "jump_Å": 2.48, "neighbours_left_behind": 9, "other_atoms_that_moved_over_1_Å": ["Ti 1.7", "Si 1.1"], "band": [[0.0, 0.0], [0.0, 0.03], [0.1, 0.33], [0.1, 0.71], [0.2, 1.25], [1.1], [1.4, 1.94], [2.1, 1.41], [2.4, 1.14], [2.5, 0.8], [2.5, 0.69]], "other_bands'_tops_eV": ["2.00", "2.60", "2.56 (unfinished)"], "moved_with_spin": false, "rise_in_the_cell's_pressure_from_start_to_top_GPa": -0.75}}, {"cell": 2, "solution_energy_eV": {"r²SCAN": -2.76, "PBEsol": -3.11, "RPBE": -2.53}, "barrier_eV": {"r²SCAN": 1.21, "PBEsol": 1.4, "RPBE": 1.15}, "top_over_the_element_eV": {"PBEsol": -1.71, "RPBE": -1.38}, "end_over_start_eV": {"r²SCAN": 0.72, "PBEsol": 0.94, "RPBE": 0.76}, "log10_of_the_hop's_rate_per_s": {"100 °C": {"r²SCAN": -3.5, "PBEsol": -6.0, "RPBE": -2.7, "spread": 3.3}, "400 °C": {"r²SCAN": 4.1, "PBEsol": 2.7, "RPBE": 4.5, "spread": 1.8}}, "host_settled_by_eV": {"r²SCAN": 0.16}, "in_r²SCAN": {"start's_distance_from_the_void_Å": 2.2, "at_the_start": {"neighbours": {"N": {"count": 4, "shortest_Å": 1.98, "mean_Å": 2.06}, "Si": {"count": 2, "shortest_Å": 2.67, "mean_Å": 2.81}, "Ti": {"count": 8, "shortest_Å": 2.58, "mean_Å": 3.07}}, "charge_e": null, "moment_μB": 0.0}, "host_atoms_displaced_over_1_Å_at_the_start": {"Si": 1, "Ti": 1}, "rise_in_the_cell's_pressure_on_insertion_GPa": 1.09, "estimated_change_at_a_relaxed_volume_eV": {"solution_energy": 0.03, "barrier": -0.01}, "at_the_top": {"neighbours": {"N": {"count": 4, "shortest_Å": 1.89, "mean_Å": 2.32}, "Si": {"count": 2, "shortest_Å": 2.49, "mean_Å": 2.6}, "Ti": {"count": 6, "shortest_Å": 2.77, "mean_Å": 3.22}}, "charge_e": 1.6, "volume_Å³": 11.0, "moment_μB": 0.0}, "moving_most_across_the_top": "the guest", "at_the_end": {"neighbours": {"N": {"count": 3, "shortest_Å": 1.89, "mean_Å": 2.12}, "Si": {"count": 3, "shortest_Å": 2.43, "mean_Å": 2.74}, "Ti": {"count": 6, "shortest_Å": 2.62, "mean_Å": 3.28}}, "charge_e": 1.57, "volume_Å³": 10.9, "moment_μB": 0.0}, "jump_Å": 2.09, "neighbours_left_behind": 8, "other_atoms_that_moved_over_1_Å": ["Si 1.5", "N 1.5"], "band": [[0.0, 0.0], [0.0, 0.21], [0.1, 0.34], [0.3, 0.41], [0.8, 0.81], [1.2, 1.26], [1.7, 0.88], [1.9, 0.77], [2.0, 0.79], [2.1, 0.78]], "band's_warnings": ["neb_end_point"], "other_bands'_tops_eV": ["1.26", "1.31", "3.31 (unfinished)", "2.62 (unfinished)"], "moved_with_spin": false, "rise_in_the_cell's_pressure_from_start_to_top_GPa": 0.64}}, {"cell": 2, "end_over_start_eV": {"PBEsol": 1.19, "RPBE": 0.98}, "log10_of_the_hop's_rate_per_s": {"100 °C": {"r²SCAN": -7.5, "PBEsol": -7.4, "RPBE": -6.8, "spread": 0.7}, "400 °C": {"r²SCAN": 1.8, "PBEsol": 1.9, "RPBE": 2.3, "spread": 0.5}}, "in_r²SCAN": {"start's_distance_from_the_void_Å": 0.7, "at_the_start": {"neighbours": {"N": {"count": 5, "shortest_Å": 2.0, "mean_Å": 2.12}, "Si": {"count": 1, "shortest_Å": 2.61, "mean_Å": 2.61}, "Ti": {"count": 8, "shortest_Å": 2.51, "mean_Å": 2.98}}, "charge_e": 1.61, "volume_Å³": 8.9, "moment_μB": 0.0}, "host_atoms_displaced_over_1_Å_at_the_start": {}, "rise_in_the_cell's_pressure_on_insertion_GPa": 0.45, "estimated_change_at_a_relaxed_volume_eV": {"solution_energy": 0.0, "barrier": 0.0}, "at_the_top": {"neighbours": {"N": {"count": 6, "shortest_Å": 1.95, "mean_Å": 2.19}, "Si": {"count": 2, "shortest_Å": 2.52, "mean_Å": 2.53}, "Ti": {"count": 7, "shortest_Å": 2.65, "mean_Å": 3.04}}, "charge_e": 1.71, "volume_Å³": 8.4, "moment_μB": 0.0}, "moving_most_across_the_top": "N, 2.4 Å from the guest", "at_the_end": {"neighbours": {"N": {"count": 5, "shortest_Å": 1.93, "mean_Å": 2.11}, "Si": {"count": 2, "shortest_Å": 2.6, "mean_Å": 2.79}, "Ti": {"count": 7, "shortest_Å": 2.61, "mean_Å": 3.06}}, "charge_e": 1.65, "volume_Å³": 9.2, "moment_μB": 0.0}, "jump_Å": 2.07, "neighbours_left_behind": 7, "other_atoms_that_moved_over_1_Å": ["N 1.3", "Si 1.1", "Ti 1.1"], "band": [[0.0, 0.0], [0.1, 0.33], [1.0, 0.92], [1.3, 1.58], [1.3, 1.37], [1.7, 1.32], [2.1, 1.07]], "other_bands'_tops_eV": ["1.60", "2.93 (unfinished)", "3.29 (unfinished)"], "moved_with_spin": false, "rise_in_the_cell's_pressure_from_start_to_top_GPa": -0.28}}, {"cell": 3, "solution_energy_eV": {"r²SCAN": -1.17, "PBEsol": -1.62, "RPBE": -0.87}, "barrier_eV": {"r²SCAN": 0.89, "PBEsol": 1.11, "RPBE": 0.81}, "top_over_the_element_eV": {"r²SCAN": -0.28, "PBEsol": -0.51, "RPBE": -0.06}, "end_over_start_eV": {"r²SCAN": 0.32, "PBEsol": 0.47, "RPBE": 0.23}, "log10_of_the_hop's_rate_per_s": {"100 °C": {"r²SCAN": 0.9, "PBEsol": -2.1, "RPBE": 1.9, "spread": 4.0}, "400 °C": {"r²SCAN": 6.5, "PBEsol": 4.8, "RPBE": 7.1, "spread": 2.3}}, "in_r²SCAN": {"start's_distance_from_the_void_Å": 0.9, "at_the_start": {"neighbours": {"N": {"count": 4, "shortest_Å": 1.99, "mean_Å": 2.08}, "Si": {"count": 1, "shortest_Å": 3.04, "mean_Å": 3.04}, "Ti": {"count": 8, "shortest_Å": 2.73, "mean_Å": 2.9}}, "charge_e": 1.32, "volume_Å³": 10.9, "moment_μB": 0.0}, "host_atoms_displaced_over_1_Å_at_the_start": {}, "rise_in_the_cell's_pressure_on_insertion_GPa": 0.1, "estimated_change_at_a_relaxed_volume_eV": {"solution_energy": 0.0, "barrier": -0.03}, "at_the_top": {"neighbours": {"N": {"count": 3, "shortest_Å": 1.94, "mean_Å": 1.98}, "Si": {"count": 1, "shortest_Å": 2.85, "mean_Å": 2.85}, "Ti": {"count": 9, "shortest_Å": 2.7, "mean_Å": 3.09}}, "charge_e": 1.36, "volume_Å³": 12.1, "moment_μB": 0.2, "cell's_moment_μB": 0.5, "atoms_near": "N 0.93 1.03 -1.35; N -0.82 -0.43 1.74; N -0.66 -1.73 -0.86; Ti -0.86 -2.33 1.06; Ti -0.47 -0.57 -2.62; N -0.55 2.43 1.36; Si -0.93 1.15 2.44; N 1.85 0.51 2.12; Ti 1.36 2.52 0.21; N 1.06 -2.40 1.24; Ti 1.30 -2.41 -0.97; Ti 2.82 0.41 -1.17; Ti 2.63 -1.12 1.21; Ti 0.72 -0.87 3.11; N 1.31 -1.49 -2.86; Ti -3.39 0.15 -0.87"}, "moving_most_across_the_top": "the guest", "at_the_end": {"neighbours": {"N": {"count": 5, "shortest_Å": 1.91, "mean_Å": 2.08}, "Si": {"count": 1, "shortest_Å": 2.93, "mean_Å": 2.93}, "Ti": {"count": 7, "shortest_Å": 2.61, "mean_Å": 2.8}}, "charge_e": 1.6, "volume_Å³": 8.9, "moment_μB": 0.0}, "jump_Å": 2.61, "neighbours_left_behind": 9, "other_atoms_that_moved_over_1_Å": [], "band": [[0.0, 0.0], [0.0, 0.0], [0.4, 0.24], [0.9, 0.71], [1.2, 0.77], [1.7, 0.75], [2.2, 0.8], [2.6, 0.37], [2.6, 0.22]], "other_bands'_tops_eV": ["0.84", "2.15 (unfinished)", "3.47 (unfinished)"], "moved_with_spin": false, "rise_in_the_cell's_pressure_from_start_to_top_GPa": 0.88}}, {"cell": 3, "solution_energy_eV": {"PBEsol": -2.5, "RPBE": -1.27}, "barrier_eV": {"PBEsol": 1.83, "RPBE": 1.54}, "top_over_the_element_eV": {"PBEsol": -0.67, "RPBE": 0.27}, "log10_of_the_hop's_rate_per_s": {"100 °C": {"r²SCAN": -11.6, "PBEsol": -11.8, "RPBE": -7.9, "spread": 3.9}, "400 °C": {"r²SCAN": -0.5, "PBEsol": -0.6, "RPBE": 1.6, "spread": 2.2}}, "in_r²SCAN": {"start's_distance_from_the_void_Å": 2.2, "at_the_start": {"neighbours": {"N": {"count": 6, "shortest_Å": 2.03, "mean_Å": 2.19}, "Si": {"count": 1, "shortest_Å": 2.66, "mean_Å": 2.66}, "Ti": {"count": 8, "shortest_Å": 2.73, "mean_Å": 3.02}}, "charge_e": 1.78, "volume_Å³": 8.5, "moment_μB": 0.0, "cell's_moment_μB": 0.7}, "host_atoms_displaced_over_1_Å_at_the_start": {"N": 1, "Ti": 1}, "rise_in_the_cell's_pressure_on_insertion_GPa": -1.84, "estimated_change_at_a_relaxed_volume_eV": {"solution_energy": -0.07, "barrier": 0.07}, "at_the_top": {"neighbours": {"N": {"count": 5, "shortest_Å": 1.87, "mean_Å": 2.15}, "Ti": {"count": 7, "shortest_Å": 2.64, "mean_Å": 2.96}}, "charge_e": 1.75, "volume_Å³": 9.6, "moment_μB": 0.0}, "moving_most_across_the_top": "the guest", "at_the_end": {"neighbours": {"N": {"count": 5, "shortest_Å": 1.92, "mean_Å": 2.08}, "Ti": {"count": 9, "shortest_Å": 2.79, "mean_Å": 3.06}}, "charge_e": 1.81, "volume_Å³": 8.9, "moment_μB": 0.0}, "jump_Å": 3.33, "neighbours_left_behind": 10, "other_atoms_that_moved_over_1_Å": ["Ti 3.1"], "band": [[0.0, 0.0], [0.1, 0.05], [0.6, 0.72], [1.1, 1.09], [1.5, 1.32], [1.7, 1.63], [1.7, 1.5], [1.8, 1.43], [2.6, 1.77], [3.3, 1.06], [3.3, 0.86]], "other_bands'_tops_eV": ["1.81", "2.00", "2.17 (unfinished)", "2.73 (unfinished)"], "moved_with_spin": false, "rise_in_the_cell's_pressure_from_start_to_top_GPa": 1.34}}], "run_times": ["a search for paths on the learned potential PET-MAD-S 1.6 (121 atoms): 2,600 s on 16 vCPUs (AMD EPYC).", "r²SCAN relaxations and elastic bands in our DFT code, for a guest in a void, 6 runs (121 atoms): 326 to 1,674 s each on 16 vCPUs (AMD EPYC, AMD EPYC 9755, Intel Xeon).", "searches for saddles and their ends with a learned potential, and not DFT, 7 runs (121 atoms): 56 to 120 s each on one shared H100.", "r²SCAN relaxations and elastic bands in our DFT code, for a guest in a void, 8 runs (121 atoms): 39 to 103 s each on one H100.", "searches for lower electronic states, and single points in r²SCAN, PBEsol and RPBE, in our DFT code, 8 runs (120 to 121 atoms): 41 to 169 s each on one H100.", "a search for paths on the learned potential PET-MAD-S 1.6 (121 atoms): 1,881 s on 4 vCPUs (AMD EPYC).", "r²SCAN relaxation of an element's crystal in our DFT code (2 atoms): 12 s on 8 vCPUs (AMD EPYC).", "PBEsol relaxation of an element's crystal in our DFT code (2 atoms): 8 s on 8 vCPUs (AMD EPYC).", "RPBE relaxation of an element's crystal in our DFT code (2 atoms): 8 s on 8 vCPUs (AMD EPYC).", "searches for lower electronic states, and single points in r²SCAN, PBEsol and RPBE, in our DFT code, 2 runs (120 atoms): 40 to 43 s each on one H200."]}